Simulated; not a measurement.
{"formula": "HgCr2(P2O7)2", "space_group": "P-1", "property": "effective masses", "method": {"name": "r²SCAN+U without spin–orbit coupling or phonons, as the bare bands' conductivity masses, averaged over each edge's carriers at 300 K", "program": "The DFT code and BoltzTraP2 26.3.1"}, "notes": ["A carrier's mass is the harmonic mean over directions.", "The distance to the next band is the least at one k-point, among the states within 0.1 eV of the edge.", "The moments are held in their order, which a real crystal may have lost at 300 K. Another order, even of nearly the same energy, can halve or double a heavy mass.", "Values are capped at 50 mₑ. A heavier mass is only rough, and the interpolation's noise can make it far too light.", "These masses can depend strongly on the U, and with the same U two codes differed by a quarter in one of our tests. Real carriers in such a crystal may hop as small polarons, which are left out.", "The remaining notes are on the crystal's structure and ground state.", "In our tests on oxides, the gap in r²SCAN with a U missed measured ones by 0.5 eV on average, and was about as often too wide as too narrow.", "r²SCAN+U can choose the wrong magnetic order, or give one to a crystal that really has none."], "caution": "Some of these results are doubtful; see the notes after them.", "values": {"electron_mass_mₑ": 1.5, "electron_masses_by_direction_mₑ": {"at 4° from [110]": 0.84, "at 18° from [1−1−1]": 2.0, "at 9° from [101]": 2.9}, "electron_density_of_states_mass_mₑ": 1.5, "effective_density_of_conduction_states_at_300_K_per_cm3": 4.7e+19, "distance_to_the_next_conduction_band_of_its_spin_eV": 0.36, "hole_mass_mₑ": 6.2, "hole_masses_by_direction_mₑ": {"along a": 2.1, "at 13° from [011]": "over 50", "at 13° from [01−1]": "over 50"}, "hole_density_of_states_mass_mₑ": 7.1, "effective_density_of_valence_states_at_300_K_per_cm3": 4.7e+20, "distance_to_the_next_valence_band_of_its_spin_eV": 0.3}, "structure": {"cell": {"a": 4.818, "b": 6.854, "c": 7.948, "alpha": 91.81, "beta": 93.12, "gamma": 105.8}, "sites": [["Hg", "1a", 0, 0, 0], ["Cr", "1b", 0, 0, 0.5], ["Cr", "1e", 0.5, 0.5, 0], ["P", "2i", 0.0257, 0.6349, 0.755], ["P", "2i", 0.3836, 0.762, 0.3054], ["O", "2i", 0.1201, 0.8185, 0.6544], ["O", "2i", 0.1384, 0.3112, 0.0896], ["O", "2i", 0.1747, 0.894, 0.306], ["O", "2i", 0.2093, 0.5348, 0.3519], ["O", "2i", 0.2693, 0.5507, 0.8104], ["O", "2i", 0.3733, 0.1905, 0.5618], ["O", "2i", 0.466, 0.7458, 0.1221]], "relaxed_in": "r²SCAN+U (U = 1 eV on Cr)", "starting_structure": "a guess, made by putting other elements into another crystal's structure, and relaxing or resizing it with learned potentials"}, "ground_state": {"method": "r²SCAN+U", "program": "dft", "energy_above_hull_meV_per_atom": 0, "magnetic_order": "antiferromagnetic"}, "notes_on_the_results": {"notes": ["Holes: 2.12 mₑ along a, 65 at 13° from [011] and 9300 at 13° from [01−1], with a harmonic mean of 6.16. Their density-of-states mass, with all bands and valleys, is 7.09 mₑ. At the edge's own wavevector, the next band of its spin lies 0.45 eV lower. Among the states within 0.1 eV of the edge, that vertical distance falls to about 0.30 eV.", "The gap of these bands, 1.87 eV, is well under HSE06's, 3.27, but HSE06 can overstate the gaps of such compounds, so either may be the nearer.", "The magnetic cell is twice as large as the crystal's primitive cell. That folds the bands, so the next band can be the same one, brought from another wavevector."], "on_the_method": {"known_error": "We have no test on magnets or on bands as narrow as its holes', whose masses depend strongly on the functional and the U, and whose real carriers often hop as small polarons."}}, "run_times": {"this_property": ["r²SCAN+U single point with band energies, 5 runs (42 atoms, 96 k-points, spin-polarised): from 86 s (bands at 320 k-points) to 4.0 min (bands at 306 k-points) on 16 vCPUs, summing to 14 min.", "BoltzTraP2, band interpolation and Boltzmann transport (42 atoms, 10 bands, 595 irreducible k-points): 6 s on 4 vCPUs (AMD EPYC).", "Together these used 3.8 vCPU-hours."]}}